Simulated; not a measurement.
{"material": "amorphous Si₆₈Ca₂₀B₁₂ oxynitride with 60% N", "nominal_atomic_percent": {"B": 5.13, "Ca": 8.55, "N": 34.34, "O": 22.89, "Si": 29.08}, "how_its_cells_were_made": "The learned potential PET-MAD-S 1.6 cooled 6 melts of about 99 atoms (starting temperature 3700 to 4200 K) at 100 to 120 K/ps, with its pressure corrected to DFT's, to 45% of their starting temperature, and then to 300 K in a few ps. VASP, in r²SCAN+rVV10 without spin, then relaxed each glass's atoms and volume at 0 K. Springs kept the hot anions from pairing. So fast a quench leaves more disorder than a real glass has, and the composition may really crystallise or unmix.", "caution": "Some of these results are doubtful; see the notes after them.", "cell": "Number 6 of 6. One cell's values scatter about the glass's.", "atoms_in_the_cell": {"B": 5, "Ca": 8, "N": 33, "O": 22, "Si": 28}, "structure": {"method": "A learned potential's quench, last relaxed in r²SCAN+rVV10 by our DFT code.", "cubic_cell_side_angstrom": 10.641, "positions_angstrom": {"B": [[1.47, 2.39, 8.61], [8.45, 0.45, 6.11], [0.21, 0.06, 8.16], [5.57, 7.63, 1.2], [4.18, 2.0, 5.02]], "Ca": [[4.17, 10.36, 0.94], [9.45, 8.95, 5.04], [6.25, 2.76, 2.82], [1.74, 1.0, 6.2], [5.06, 10.17, 7.66], [7.93, 5.38, 10.43], [1.16, 5.65, 4.19], [7.9, 6.71, 3.43]], "N": [[9.74, 1.51, 10.57], [8.71, 5.47, 8.12], [8.76, 9.61, 0.68], [1.29, 9.69, 7.95], [7.84, 9.42, 3.37], [1.43, 1.8, 1.65], [7.7, 1.3, 1.85], [2.77, 9.82, 5.28], [5.24, 5.93, 4.86], [3.14, 7.43, 3.92], [5.8, 7.65, 2.71], [2.25, 9.93, 2.6], [9.61, 3.6, 1.11], [10.15, 0.3, 2.79], [2.8, 5.47, 0.37], [6.74, 9.87, 9.31], [3.19, 1.6, 4.02], [5.91, 6.54, 7.65], [4.38, 1.46, 6.32], [0.65, 1.36, 8.25], [9.56, 10.21, 8.66], [4.96, 10.38, 3.38], [4.97, 4.09, 7.08], [4.33, 7.84, 0.63], [2.49, 2.87, 7.58], [9.54, 0.8, 5.44], [2.37, 4.08, 2.77], [7.62, 7.13, 5.78], [7.54, 10.34, 6.72], [1.42, 3.19, 9.87], [3.03, 5.32, 8.39], [2.16, 7.95, 9.52], [0.83, 10.14, 0.19]], "O": [[0.48, 5.57, 9.45], [7.54, 4.63, 2.34], [6.22, 9.74, 1.29], [8.97, 2.86, 3.72], [3.38, 10.49, 9.55], [8.22, 8.04, 8.22], [9.8, 5.39, 3.35], [7.09, 3.04, 10.55], [4.59, 5.43, 2.36], [0.66, 4.82, 6.92], [2.56, 7.53, 6.7], [5.54, 4.83, 9.66], [0.14, 7.24, 7.49], [2.9, 4.72, 5.59], [0.53, 7.97, 3.88], [4.57, 3.3, 0.95], [4.93, 8.35, 5.87], [6.83, 7.51, 0.44], [4.88, 3.2, 4.59], [4.88, 2.31, 9.06], [1.74, 7.51, 1.56], [0.77, 2.32, 4.24]], "Si": [[1.94, 4.85, 9.72], [2.26, 4.48, 7.09], [7.19, 9.16, 0.1], [9.08, 4.15, 2.67], [1.98, 9.71, 9.57], [5.94, 7.05, 5.99], [5.5, 3.29, 10.21], [8.42, 2.25, 0.7], [6.2, 9.37, 2.95], [4.22, 2.6, 7.54], [7.76, 6.69, 7.46], [4.83, 5.36, 8.25], [10.35, 5.73, 8.0], [0.34, 2.6, 0.47], [2.01, 2.51, 3.12], [8.01, 9.67, 8.22], [1.53, 7.99, 7.91], [0.97, 0.15, 1.8], [9.84, 10.46, 10.31], [3.3, 8.3, 5.46], [3.38, 10.51, 3.87], [4.57, 4.52, 5.49], [8.54, 10.48, 2.21], [2.82, 7.23, 0.32], [4.61, 6.66, 3.41], [1.85, 8.26, 2.99], [9.96, 1.57, 4.01], [3.47, 4.52, 1.61]]}}, "density": {"method": "The volume that VASP's r²SCAN+rVV10 gave after the learned potential's quench.", "known_error": "It was 4% from the measured density (root mean square) in 45 oxide glasses and dense films.", "g_per_cm3": 2.72}, "thermal_conductivity": {"method": "Calculated by the harmonic theory of Allen and Feldman, in r²SCAN+rVV10 without spin, by our plane-wave PAW DFT code. That relaxed the cell's atoms again at its volume, to 0.003 eV/Å, and found its force constants by perturbation theory, at 500 eV and Γ. They were interpolated to 4×4×4 wavevectors, with the long-ranged forces of the Born charges. A mode's diffusivity sums its couplings to the others by the heat flux, and we gave that sum's delta function a Gaussian's standard deviation of 1.7 meV, which is four spacings of the lower half of the modes. The modes have Bose–Einstein statistics, and the structure is frozen at every temperature. Anharmonicity, the long free paths of sound waves, any electrons' heat and a film's interfaces are left out.", "known_error": "It usually reads low, and it failed its check on films. For about 55 bulk oxide glasses at room temperature, it gave a median 0.8 of the measured value, and 0.65 to 1.1 for eight in ten. About a quarter of those were measured as diffusivities, which we multiplied by our own heat capacities. For 19 oxide and nitride films the median was 0.8 too, but that range was 0.5 to 1.6, and it predicted the changes between one laboratory's films no better than assuming none. In–Zn and In–Ga–Zn oxides read 0.45 to 0.75, and no oxide of Hf or Zr could be checked. Other temperatures are nearly unchecked, and the cold values can be much lower still, as Si₃N₄'s was at 100 K.", "at_300_k_w_per_m_k": 0.923, "along_x_y_and_z_at_300_k_w_per_m_k": [0.982, 0.891, 0.898], "by_temperature_w_per_m_k": {"100 K": 0.397, "150 K": 0.594, "200 K": 0.737, "250 K": 0.843, "300 K": 0.923, "400 K": 1.03, "500 K": 1.1, "600 K": 1.15}}, "dielectric_response": {"method": "Perturbation theory in r²SCAN+rVV10 by our DFT code, on a shifted 2×2×2 mesh, with the ions' part from the harmonic modes at Γ. One soft mode can dominate that part in a cell.", "known_error": "These weren't themselves checked against measurements. In 356 oxide cells both constants were a median 2% above those of a method in VASP, whose static constant erred by about 25% against measured oxides. That one was 1.6 to 1.8 times too high for five of nine films with much La or Zr, and only 0.4 to 0.6 of the four highest measured constants, those of Nb₂O₅, SrTa₂O₆, LaLuO₃ and a bismuth borate.", "electronic_dielectric_constant": 3.29, "static_dielectric_constant": 8.69, "mean_born_charges_e": {"B": 2.06, "Ca": 2.44, "N": -2.27, "O": -1.94, "Si": 3.13}}, "notes_on_the_results": {"caution": ["In this cell, as last relaxed in r²SCAN+rVV10 by our DFT code, boron has only two neighbours within 2 Å at 1 of 5 sites. The learned potential's fast quench often leaves such atoms, which a real glass needn't have. In r²SCAN+rVV10, cells with them typically have a harmonic mode at 1,800 to 2,100 cm⁻¹, which cells without them lack."]}, "run_times": ["r²SCAN+rVV10 relaxation, perturbation theory with a field and Allen–Feldman sums in our DFT code (96 atoms): 366 s on 16 vCPUs (AMD EPYC)."]}